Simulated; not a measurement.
{"formula": "La2ScSb2", "space_group": "P4/mbm", "property": "relaxed structure and formation energy", "method": {"name": "r²SCAN+rVV10", "program": "dft"}, "notes": ["A learned potential took the relaxation's first steps, and DFT finished it. No distortion of lower symmetry was looked for, except any that an order of spins or orbitals brings, so the crystal may be unstable against one.", "The values with spin–orbit coupling rest on a further run, with no atom moved and the spins started along c. All the others leave it out.", "The hull is built from a list of measured and predicted phases of these elements, in the same method. Most of those were relaxed by a learned potential and then loosely by DFT, which in a few left the potential's cell as it was.", "In our tests the cohesive energies of 22 transition metals missed by 0.4 eV per atom on average, and a compound carries its elements' errors in proportion.", "The states at the Fermi level are averaged over about 0.1 eV.", "The formation energy is relative to double hcp La, hcp Sc (ferromagnetic in r²SCAN+rVV10, unlike the real metal; the moments lower that metal by about 40 meV per Sc atom) and rhombohedral Sb.", "Our list of phases has no other structure of this formula, so none was compared."], "caution": "Some of these results are doubtful; see the notes after them.", "values": {"formation_energy_eV_per_atom": -1.147, "energy_above_hull_meV_per_atom": 86, "cohesive_energy_eV_per_atom": 4.8, "band_gap_eV": 0.0, "states_at_fermi_level_per_eV_per_atom": 0.86, "unenhanced_sommerfeld_coefficient_mJ_per_K2_per_mol_of_atoms": 2.02, "density_g_per_cm3": 6.26, "volume_Å3_per_atom": 30.03, "magnetic_order": "ferromagnetic", "kind_of_order_is_decided_in_this_method": true, "net_moment_μB_per_formula_unit": 0.75, "formation_energy_with_spin_orbit_eV_per_atom": -1.15, "band_gap_with_spin_orbit_eV": 0.0, "states_at_fermi_level_with_spin_orbit_per_eV_per_atom": 0.85, "dimensions_of_bonding": 3, "is_polar": false, "nearest_neighbours_Å": {"Sc–Sb": 3.09, "La–Sb": 3.15}, "neighbours": {"La": "6 Sb (2 at 3.15 and 4 at 3.38 Å), 1 La at 3.55 Å and 4 Sc at 3.83 Å", "Sc": "4 Sb at 3.09 Å and 8 La at 3.83 Å", "Sb": "2 Sc at 3.09 Å and 6 La (2 at 3.15 and 4 at 3.38 Å)"}, "shortest_distances_of_other_pairs_Å": {"Sb–Sb": 3.59}, "lowest_mixture_of_other_formulas": [{"formula": "LaScSb", "space_group": "I4/mmm", "share_of_atoms": 0.6, "formation_energy_eV_per_atom": -1.043, "structure_is_from": "the Materials Project"}, {"formula": "LaSb", "space_group": "Fm-3m", "share_of_atoms": 0.4, "formation_energy_eV_per_atom": -1.52, "structure_is_from": "the Materials Project"}], "energy_above_that_mixture_meV_per_atom": 86}, "structure": {"cell": {"a": 8.184, "c": 4.484}, "sites": [["La", "4g", 0.1532, 0.6532, 0], ["Sc", "2b", 0, 0, 0.5], ["Sb", "4h", 0.3448, 0.8448, 0.5]], "relaxed_in": "r²SCAN+rVV10", "before_relaxation": {"source": "a calculated one from the Alexandria database", "space_group": "P4/mbm", "cell": {"a": 8.189, "c": 4.503}, "sites": [["La", "4g", 0.1551, 0.6551, 0], ["Sc", "2b", 0, 0, 0.5], ["Sb", "4h", 0.3473, 0.8473, 0.5]]}}, "notes_on_the_results": {"notes": ["DFT often gives a metal weak moments that the real one lacks, so this one's may not be real."], "on_the_method": {"known_error": "On compounds with a large volume per atom in our tests, it missed measured formation enthalpies by 0.06 eV per atom and volumes by 1.7% on average. Its competing phases and elements may have used any of our builds. Put on one zero, their energies agreed within 0.13 meV per atom in nine of ten, but about one magnetic run in fifty ended in another state."}}, "run_times": {"relaxation_and_ground_state": ["The learned potential PET-MAD, first guess at the structure, which DFT may not use (10 atoms): 15 s on 4 vCPUs (Intel Xeon).", "r²SCAN+rVV10 single point, 3 runs (10 atoms): from 10 s (160 k-points, light settings) to 28 s (160 k-points, spin-polarised, light settings) on 4 vCPUs, summing to 53 s.", "r²SCAN+rVV10 single point, 13 runs: from 7 s (10 atoms, 192 k-points, spin-polarised, light settings) to 9.4 min (40 atoms, 108 k-points, spin-polarised) on 16 vCPUs, summing to 14 min.", "r²SCAN+rVV10 relaxation (10 atoms, 128 k-points, spin-polarised, 5 steps): 13 s on 16 vCPUs (AMD EPYC).", "r²SCAN+rVV10 single point with band energies (10 atoms, 432 k-points, bands at 84 k-points, spin-polarised): 28 s on 16 vCPUs (AMD EPYC).", "r²SCAN+rVV10 single point with density of states (10 atoms, 64 k-points, 512-point k-mesh for the density of states, spin-polarised): 12 s on 16 vCPUs (AMD EPYC).", "r²SCAN+rVV10+SOC single point with density of states (10 atoms, 64 k-points, 512-point k-mesh for the density of states): 55 s on 16 vCPUs (AMD EPYC).", "Together these used 4.4 vCPU-hours."]}}